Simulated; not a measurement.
{"formula": "SrCaLaBiO6", "space_group": "Pc", "property": "Pockels effect", "method": {"name": "r²SCAN perturbation theory for χ⁽²⁾, the Raman tensors, the Born charges and the vibrations at Γ, in a clamped cell at 0 K and at low optical frequency", "program": "The DFT code, with our own scripts for combining those by Veithen, Gonze and Ghosez's formula", "known_error": "In our tests on ten bulk crystals with gaps over 1.5 eV in r²SCAN, a main entry was typically 16% from the measured one and 0.6 to 1.3 times it, but three or four times off against films of AlN and GaN, and other entries were rougher."}, "notes": ["r is in Voigt's notation, with x along a, y along b and z normal to both. Symmetry gives the entries that aren't listed, and all change sign in the inverted crystal.", "Each largest value is over all polarisations of the light and directions of the field. The field's sense, which isn't given, is the one that makes r positive, and its parts' signs follow that.", "A field E changes the refractive index n by −n³rE/2.", "The electrons' and the ions' parts are given for the six largest entries only.", "Where a cation has a lone pair, as Pb, Bi and Sn can, r²SCAN can greatly overstate the polar distortion, as it did in PbTiO₃ and Sn₂P₂S₆.", "The tests that give the known error had no compound of Bi.", "The values leave out spin–orbit coupling.", "The remaining notes are on the crystal's structure and ground state.", "The gap in r²SCAN is typically 20 to 30% too narrow, by our tests."], "values": {"largest_r_pm_per_V": 3.97, "largest_n3r_pm_per_V": 34.2, "largest_n3r_over_the_permittivity_along_the_field_pm_per_V": 1.63, "of_the_largest_r": {"light_polarised": "at θ = 83° from z and φ = 0° from x", "field": "at θ = 47° from z and φ = 0° from x", "electrons_part_pm_per_V": 0.46, "ions_part_pm_per_V": 3.51, "clamped_permittivity_along_the_field": 21.8, "vibrations_that_give_most": [{"frequency_cm-1": 95, "part_pm_per_V": 1.1, "kinetic_energy": "69% on La, 16% on O and 12% on Sr"}, {"frequency_cm-1": 85, "part_pm_per_V": 0.52, "kinetic_energy": "47% on Bi, 27% on O, 14% on La and 11% on Sr"}, {"frequency_cm-1": 320, "part_pm_per_V": 0.52, "kinetic_energy": "91% on O"}]}, "of_the_largest_n3r_over_the_permittivity": {"light_polarised": "at θ = 79° from z and φ = 0° from x", "field": "at θ = 66° from z and φ = 0° from x", "refractive_index": 2.047, "r_pm_per_V": 3.81, "electrons_part_pm_per_V": 0.47, "ions_part_pm_per_V": 3.34, "clamped_permittivity_along_the_field": 20.1, "vibrations_that_give_most": [{"frequency_cm-1": 95, "part_pm_per_V": 0.89, "kinetic_energy": "69% on La, 16% on O and 12% on Sr"}, {"frequency_cm-1": 334, "part_pm_per_V": 0.53, "kinetic_energy": "84% on O"}]}, "r_pm_per_V": {"r13": 2.95, "r23": -2.91, "r11": 2.55, "r31": -2.3, "r42": -2.11, "r51": 1.78, "r62": -1.72, "r53": -0.81, "r33": -0.7, "r21": -0.61}, "electrons_parts_pm_per_V": {"r13": 0.33, "r23": -0.47, "r11": 0.27, "r31": -0.1, "r42": -0.48, "r51": 0.35}, "ions_parts_pm_per_V": {"r13": 2.62, "r23": -2.44, "r11": 2.28, "r31": -2.2, "r42": -1.63, "r51": 1.43}, "refractive_indices_for_light_polarised": {"at θ = 16° from z and φ = 0° from x": 2.02, "along b": 2.045, "at θ = 74° from z and φ = 180° from x": 2.055}}, "structure": {"cell": {"a": 5.848, "b": 6.068, "c": 10.244, "beta": 124.91}, "sites": [["Sr", "2a", 0, 0.2026, 0], ["Ca", "2a", 0.2636, 0.2455, 0.7499], ["La", "2a", 0.5267, 0.3075, 0.497], ["Bi", "2a", 0.7635, 0.2472, 0.2504], ["O", "2a", 0.1213, 0.2057, 0.4868], ["O", "2a", 0.4259, 0.301, 0.013], ["O", "2a", 0.5271, 0.0657, 0.3085], ["O", "2a", 0.632, 0.474, 0.8147], ["O", "2a", 0.8737, 0.0463, 0.6877], ["O", "2a", 0.9993, 0.4439, 0.201]], "relaxed_in": "r²SCAN", "starting_structure": "a calculated one from the Materials Project"}, "ground_state": {"method": "r²SCAN", "program": "dft", "energy_above_hull_meV_per_atom": 0, "magnetic_order": "none"}, "notes_on_the_results": {"notes": ["The electrons' response keeps r²SCAN's own gap, which is about 3.0 eV on its k-mesh, though a mesh can miss the band edges. The cell is clamped, as above its acoustic resonances, so the part that a piezoelectric strain adds is left out.", "The product n³r is largest for about the same light and field as r."]}, "run_times": {"this_property": ["r²SCAN DFPT Raman tensors and χ⁽²⁾ with their ground state (20 atoms, 18 k-points, further k-points of its own for the field's response): 4.8 min on 16 vCPUs (Intel Xeon).", "r²SCAN DFPT Γ-point phonons, permittivity and Born charges with their ground state (20 atoms, 36 k-points, further k-points of its own for the field's response): 57 s on 16 vCPUs (AMD EPYC).", "Together these used 92 vCPU-minutes."]}}